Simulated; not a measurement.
{"formula": "Sr3Mg2Cu2As4", "space_group": "P-3m1", "property": "surface energy and band edges", "of": {"face": "(0 0 0 1)", "termination": "Mg, with As at 0.83 Å beneath it as cut"}, "method": {"name": "r²SCAN on a slab, with HSE06 for the band edges that are marked so", "program": "dft", "known_error": "In our tests on ten faces, ionisation energies were on average 0.4 eV off in HSE06 and 0.8 in r²SCAN, and up to 1.1 and 1.7 too low (MgO), and seven faces' affinities 0.3 and 0.4 eV off on average, and up to 0.9 and 1.2; the surface energy is untested."}, "notes": ["The cut breaks 12.4 Mg–As (2.73 Å) bonds per nm², for the two new faces together.", "The slab is bare and stoichiometric. A learned potential (PET-OMat) chose its cut and starting positions, from which r²SCAN relaxed it, with its middle held. A reconstruction may have been missed."], "values": {"surface_energy_J_per_m2": 0.71, "ionisation_energy_eV": 2.79, "electron_affinity_eV": 2.2, "ionisation_energy_hse06_eV": 3.03, "electron_affinity_hse06_eV": 2.03, "gap_at_face_eV": 0.59, "tensile_surface_stress_averaged_over_directions_N_per_m": 0.7, "outer_atoms_move_out_from_slab_middle_A": {"Mg": -0.13}}, "structure": {"cell": {"a": 4.317, "c": 15.979}, "sites": [["Sr", "1a", 0, 0, 0], ["Sr", "2c", 0, 0, 0.265], ["Mg", "2d", "1/3", "2/3", 0.4405], ["Cu", "2d", "1/3", "2/3", 0.867], ["As", "2d", "1/3", "2/3", 0.1325], ["As", "2d", "1/3", "2/3", 0.6113]], "relaxed_in": "r²SCAN", "starting_structure": "a calculated one from the Alexandria database", "slab": {"atoms": 22, "thickness_A": 32.0, "surface_cell": {"a": 4.32, "b": 4.32, "gamma": 120.0}}}, "ground_state": {"method": "r²SCAN", "program": "dft", "energy_above_hull_meV_per_atom": 7, "magnetic_order": "none"}, "notes_on_the_results": {"notes": ["The remaining notes are on the crystal's structure and ground state.", "At its size, the gap in r²SCAN is typically 20 to 40% too narrow, by our tests, and can be under half the real one."]}, "run_times": {"this_property": ["The learned potential PET-OMat, first guess at the structure, which DFT may not use (11 atoms): 9 s on 4 vCPUs (AMD EPYC).", "The learned potential PET-OMat, screening and relaxations of candidate slabs, 4 runs (at most 128 atoms): from 21 s (1 face) to 4.9 min (13 faces) on 16 vCPUs, summing to 8.1 min.", "r²SCAN relaxation in a fixed cell (11 atoms, 36 k-points, cell with vacuum, 4 steps): 15 s on 4 vCPUs (AMD EPYC).", "r²SCAN relaxation in a fixed cell, 6 runs (cell with vacuum): from 11 s (22 atoms, 36 k-points, 2 steps) to 3.8 min (132 atoms, 6 k-points, 5 steps) on 16 vCPUs (AMD EPYC), summing to 11 min.", "r²SCAN single point, 6 runs: from 7 s (11 atoms, 16 k-points, cell with vacuum) to 30 s (11 atoms, 140 k-points) on 4 vCPUs (AMD EPYC), summing to 1.8 min.", "r²SCAN single point, 11 runs: from 16 s (22 atoms, 80 k-points) to 4.2 min (66 atoms, 52 k-points, cell with vacuum) on 16 vCPUs (AMD EPYC), summing to 18 min.", "r²SCAN single point with band energies, 2 runs (cell with vacuum): 15 s (22 atoms, 49 k-points, bands at 16 k-points) and 8.3 min (132 atoms, 8 k-points, bands at 14 k-points) on 16 vCPUs (AMD EPYC).", "r²SCAN single point with band energies (11 atoms, 98 k-points, bands at 1 k-point): 10 s on 4 vCPUs (AMD EPYC).", "HSE06 single point with band energies (11 atoms, 98 k-points, bands at 1 k-point): 30 s on 16 vCPUs (AMD EPYC).", "HSE06 single point with band energies (11 atoms, 98 k-points, bands at 1 k-point): 44 s on 16 vCPUs (AMD EPYC).", "HSE06 single point, 3 runs (cell with vacuum): from 15 s (11 atoms, 16 k-points) to 6.0 min (88 atoms, 2 k-points) on 16 vCPUs (AMD EPYC), summing to 11 min.", "Together these used 15 vCPU-hours.", "These runs were for 4 cuts of its faces together."]}}